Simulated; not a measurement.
{"formula": "CoBr2·6H2O", "space_group": "C2/m", "property": "band gap", "method": {"name": "HSE06, without phonons or spin–orbit coupling", "program": "dft", "known_error": "In our tests on 44 magnetic insulators of 3d metals, HSE06 missed the measured gap, mostly an edge of absorption, by 0.7 eV on average, and was usually too wide."}, "notes": ["Whether the gap is direct is judged in the zone of the magnetic cell, which is twice as large as the crystal's primitive cell and folds its bands.", "Excitations within a partly filled d shell can absorb light far below this gap.", "The remaining notes are on the crystal's structure and ground state.", "r²SCAN+U+rVV10 can choose the wrong magnetic order, or give one to a crystal that really has none."], "structure": {"cell": {"a": 10.941, "b": 7.08, "c": 6.723, "beta": 125.88}, "sites": [["Co", "2a", 0, 0, 0], ["O", "4i", 0.2941, 0, 0.7073], ["O", "8j", 0.0411, 0.201, 0.2567], ["H", "4i", 0.1941, 0, 0.5524], ["H", "4i", 0.279, 0, 0.8373], ["H", "8j", 0.0456, 0.2599, 0.7616], ["H", "8j", 0.1072, 0.3068, 0.2787], ["Br", "4i", 0.2862, 0, 0.1846]], "relaxed_in": "r²SCAN+U+rVV10 (U = 2.3 eV on Co)", "starting_structure": "a calculated one from the Materials Project"}, "values": {"band_gap_eV": 4.73, "gap_type": "direct", "least_direct_gap_eV": 4.73, "sizes_of_the_largest_moments_within_atomic_spheres_μB": {"Co": 2.62}}, "ground_state": {"method": "r²SCAN+U+rVV10", "program": "dft", "energy_above_hull_meV_per_atom": 0, "band_gap_eV": 3.62, "magnetic_order": "antiferromagnetic"}, "run_times": {"this_property": ["HSE06 single point with band energies (42 atoms, 18 k-points, bands at 4 k-points, spin-polarised): 41 s on 16 vCPUs (AMD EPYC)."]}}